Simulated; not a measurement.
{"formula": "Ti3Co2Zn3", "space_group": "P-62m", "property": "Bader charges", "method": {"name": "r²SCAN, with Bader's analysis of the density", "program": "our DFT code", "known_error": "In our tests on over 100 crystals, our DFT code's and VASP's mean charges of an element differed by 0.01 e in the median, and by about 0.3 e at most, in perchlorates, where our DFT code's match a calculation with all the electrons."}, "notes": ["A Bader charge is not an oxidation state: in a salt it's usually smaller, and in an alloy it also counts how the atoms share the space.", "Our own script averages the atoms' charges, and gives any maximum of the density on a bond between two like atoms of a non-metal or metalloid to those atoms.", "Electrons between the atoms, as in an electride, count as an atom's unless the density has a maximum there.", "The remaining notes are on the crystal's structure and ground state.", "r²SCAN puts the magnetic metals Cr, Fe and Co too low in energy beside many of their compounds, so one that has been made can seem unstable, most of all where that element is among its competing phases.", "r²SCAN can give a metal moments that are too large, or that the real one lacks, and can choose the wrong order."], "structure": {"cell": {"a": 6.656, "c": 2.927}, "sites": [["Ti", "3f", 0.4252, 0, 0], ["Co", "2d", "1/3", "2/3", 0.5], ["Zn", "3g", 0.7732, 0, 0.5]], "relaxed_in": "r²SCAN", "starting_structure": "a calculated one from the Alexandria database"}, "values": {"mean_charges_e": {"Ti": 1.3, "Co": -1.29, "Zn": -0.44}, "mean_basin_volumes_Å3": {"Ti": 10.3, "Co": 16.1, "Zn": 16.4}}, "ground_state": {"method": "r²SCAN", "program": "our DFT code", "energy_above_hull_meV_per_atom": 65, "magnetic_order": "antiferromagnetic"}, "run_times": {"this_property": ["Our DFT code, r²SCAN single point with Bader charges (8 atoms, 1,088 k-points, spin-polarised): 60 s on 16 vCPUs (AMD EPYC)."]}}